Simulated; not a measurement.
{"formula": "C9H14AgN5S3", "space_group": "P6_3/m", "property": "phonon spectrum", "method": {"name": "harmonic phonons by finite displacements in r²SCAN+rVV10", "program": "The DFT code for the forces and phonopy 4.13 for the interpolation, with our own scripts for the force constants and sums", "known_error": "In our tests of r²SCAN on insulators without moments, the highest optical frequency at Γ, without any longitudinal shift, was typically 1.3% from the measured one (91 crystals) and the entropy at 298 K 1.2% (62), with nine in ten within about 6 and 4%, but one soft polar mode was 30% too low."}, "notes": ["The force constants are from frozen waves at 4 distinct wavevectors, on a superlattice that is at least 14 Å across.", "The LO–TO splitting is from Born charges and ε∞ found by perturbation theory with r²SCAN.", "The sums over the modes are given whether or not the crystal survives to each temperature, and leave out anharmonicity and thermal expansion.", "An instability between the calculated wavevectors could be missed, as could a weak one to a uniform strain.", "The Debye temperature is that of a Debye spectrum with the same mean frequency, and can lie far from the usual one, which rests on the sound waves.", "The dispersion's lines are in the reciprocal axes of the conventional cell, and run from Γ up to the wave that doubles the primitive cell. A point with * is interpolated, which is least sure for the lowest branches, and can make a real mode imaginary. At ζ = 0 the longitudinal modes have their shift for that direction. Only the lowest and the highest modes are listed, and … stands for the rest.", "The remaining notes are on the crystal's structure and ground state.", "r²SCAN+rVV10 puts Cu's and Ag's filled d levels too high, so such a compound's gap is typically 0.6 to 1.1 eV too narrow, and can close."], "structure": {"cell": {"a": 10.066, "c": 7.117}, "sites": [["Ag", "2b", 0, 0, 0], ["C", "6h", 0.1767, 0.3563, 0.25], ["C", "12i", 0.1761, 0.6236, 0.6425], ["N", "4f", "1/3", "2/3", 0.5752], ["N", "6h", 0.1549, 0.4607, 0.25], ["H", "4f", "1/3", "2/3", 0.0699], ["H", "12i", 0.0984, 0.5102, 0.5866], ["H", "12i", 0.148, 0.7066, 0.5847], ["S", "6h", 0.0027, 0.7903, 0.25]], "relaxed_in": "r²SCAN+rVV10", "starting_structure": "a measured one from the Crystallography Open Database"}, "values": {"has_imaginary_modes": false, "highest_frequency_cm-1": 3290, "optical_frequencies_at_gamma_cm-1": [35, 35, 52, 56, 60, 60, 65, 76, 78, 79, 79, 82, 82, 84, 96, 96, 99, 99, 102, 102, 110, 119, 119, 120, 120, 124, 126, 126, 126, 126, 132, 133, 137, 137, 143, 149, 149, 155, 160, 164, 164, 173, 173, 175, 176, 197, 199, 312, 312, 328, 328, 411, 411, 419, 419, 468, 468, 468, 468, 470, 471, 474, 474, 474, 475, 476, 476, 560, 560, 571, 571, 619, 621, 772, 772, 773, 773, 775, 776, 808, 810, 813, 813, 829, 843, 843, 848, 857, 857, 902, 902, 905, 905, 980, 980, 982, 982, 996, 1003, 1041, 1050, 1064, 1064, 1065, 1065, 1071, 1078, 1172, 1172, 1178, 1178, 1195, 1196, 1224, 1224, 1232, 1232, 1253, 1253, 1261, 1261, 1263, 1263, 1329, 1329, 1331, 1331, 1337, 1337, 1337, 1337, 1382, 1382, 1383, 1383, 1404, 1406, 1408, 1418, 1433, 1433, 1435, 1435, 1470, 1470, 1477, 1477, 1488, 1488, 1488, 1495, 1495, 1505, 1505, 1520, 2093, 2093, 2095, 2095, 2103, 2113, 3097, 3097, 3098, 3099, 3099, 3101, 3101, 3101, 3103, 3103, 3103, 3105, 3159, 3160, 3160, 3161, 3162, 3162, 3167, 3169, 3170, 3170, 3172, 3172, 3267, 3267, 3288, 3290], "frequencies_at_zone_boundary_cm-1": {"M": [31, 32, 35, 35, 40, 42, 46, 53, 64, 66, 73, 75, 76, 82, 85, 91, 92, 98, 102, 102, 102, 107, 107, 112, 114, 115, 118, 118, 119, 121, 122, 125, 126, 128, 132, 135, 140, 143, 145, 152, 163, 165, 165, 167, 170, 173, 174, 179, 199, 199, 312, 318, 323, 328, 412, 414, 415, 418, 468, 468, 469, 469, 469, 470, 473, 474, 474, 475, 476, 476, 561, 564, 568, 571, 620, 621, 772, 773, 774, 774, 775, 776, 809, 809, 813, 813, 832, 836, 844, 853, 856, 859, 902, 903, 904, 905, 980, 980, 981, 982, 999, 1001, 1043, 1046, 1064, 1064, 1066, 1066, 1073, 1075, 1172, 1174, 1176, 1178, 1195, 1196, 1224, 1230, 1232, 1235, 1253, 1253, 1261, 1262, 1263, 1263, 1328, 1329, 1330, 1331, 1336, 1336, 1337, 1337, 1382, 1382, 1383, 1383, 1405, 1406, 1409, 1413, 1434, 1434, 1435, 1439, 1470, 1473, 1477, 1478, 1481, 1486, 1488, 1495, 1498, 1502, 1513, 1518, 2094, 2095, 2097, 2104, 2110, 2112, 3097, 3097, 3098, 3099, 3100, 3101, 3101, 3101, 3102, 3103, 3104, 3105, 3159, 3160, 3160, 3162, 3162, 3162, 3168, 3168, 3170, 3171, 3171, 3172, 3266, 3267, 3288, 3288], "L": [36, 36, 38, 38, 43, 43, 66, 66, 74, 74, 77, 77, 81, 81, 86, 86, 96, 96, 101, 101, 104, 104, 107, 107, 114, 114, 124, 124, 128, 128, 137, 137, 142, 142, 143, 143, 145, 145, 149, 149, 159, 159, 162, 162, 168, 168, 175, 175, 177, 177, 320, 320, 320, 320, 414, 414, 415, 415, 468, 468, 469, 469, 469, 469, 474, 474, 476, 476, 477, 477, 566, 566, 566, 566, 615, 615, 773, 773, 774, 774, 775, 775, 808, 808, 814, 814, 837, 837, 850, 850, 851, 851, 901, 901, 902, 902, 983, 983, 983, 983, 1003, 1003, 1045, 1045, 1063, 1063, 1063, 1063, 1073, 1073, 1177, 1177, 1177, 1177, 1196, 1196, 1213, 1213, 1214, 1214, 1253, 1253, 1277, 1277, 1281, 1281, 1330, 1330, 1330, 1330, 1336, 1336, 1337, 1337, 1387, 1387, 1388, 1388, 1406, 1406, 1409, 1409, 1430, 1430, 1431, 1431, 1473, 1473, 1477, 1477, 1482, 1482, 1492, 1492, 1501, 1501, 1515, 1515, 2095, 2095, 2098, 2098, 2102, 2102, 3098, 3098, 3098, 3098, 3099, 3099, 3103, 3103, 3103, 3103, 3104, 3104, 3160, 3160, 3161, 3161, 3161, 3161, 3168, 3168, 3171, 3171, 3171, 3171, 3274, 3274, 3284, 3284], "A": [38, 38, 38, 38, 48, 48, 61, 61, 61, 61, 72, 72, 84, 84, 84, 84, 102, 102, 105, 105, 105, 105, 110, 110, 110, 110, 122, 122, 133, 133, 135, 135, 139, 139, 139, 139, 149, 149, 149, 149, 160, 160, 163, 163, 163, 163, 176, 176, 182, 182, 320, 320, 320, 320, 415, 415, 415, 415, 468, 468, 468, 468, 470, 470, 476, 476, 476, 476, 476, 476, 566, 566, 566, 566, 616, 616, 773, 773, 773, 773, 775, 775, 808, 808, 814, 814, 837, 837, 850, 850, 850, 850, 901, 901, 901, 901, 983, 983, 983, 983, 1003, 1003, 1046, 1046, 1063, 1063, 1063, 1063, 1074, 1074, 1177, 1177, 1177, 1177, 1195, 1195, 1214, 1214, 1214, 1214, 1253, 1253, 1277, 1277, 1277, 1277, 1330, 1330, 1330, 1330, 1337, 1337, 1337, 1337, 1387, 1387, 1387, 1387, 1404, 1404, 1412, 1412, 1430, 1430, 1430, 1430, 1472, 1472, 1472, 1472, 1492, 1492, 1492, 1492, 1494, 1494, 1515, 1515, 2094, 2094, 2094, 2094, 2105, 2105, 3098, 3098, 3098, 3098, 3099, 3099, 3103, 3103, 3103, 3103, 3104, 3104, 3160, 3160, 3161, 3161, 3161, 3161, 3168, 3168, 3171, 3171, 3171, 3171, 3274, 3274, 3286, 3286]}, "dispersion_cm-1": {"(ζ, 0, 0)": {"ζ = 0": [0, 0, 0, 35, 35, 52, 56, 60, 62, 65, 76, 78, 79, 79, 82, 82, 84, 96, 96, 99, 99, 102, "…", 3172, 3172, 3267, 3267, 3288, 3290], "ζ = 1/4*": [19, 20, 35, 35, 35, 48, 52, 56, 60, 70, 72, 75, 78, 81, 83, "…", 3172, 3267, 3267, 3288, 3289], "ζ = 1/2": [31, 32, 35, 35, 40, 42, 46, 53, 64, 66, 73, 75, 76, 82, 85, "…", 3172, 3266, 3267, 3288, 3289]}, "(ζ, ζ, 0)": {"ζ = 0": [0, 0, 0, 35, 35, 52, 56, 60, 62, 65, 76, 78, 79, 79, 82, 82, 84, 96, 96, 99, 99, 102, "…", 3172, 3172, 3267, 3267, 3288, 3290], "ζ = 1/3*": [32, 34, 34, 35, 35, 35, 50, 50, 60, 75, 75, 81, 83, 83, 87, 87, 92, 96, 96, 97, 108, 108, 111, "…", 3170, 3171, 3171, 3172, 3266, 3266, 3288, 3288], "ζ = 1/2": [31, 32, 35, 35, 40, 42, 46, 53, 64, 66, 73, 75, 76, 82, 85, "…", 3172, 3266, 3267, 3288, 3289]}, "(0, 0, ζ)": {"ζ = 0": [0, 0, 0, 35, 35, 52, 56, 60, 60, 65, 76, 78, 79, 79, 82, 82, 84, 96, 96, 99, 99, 102, 102, 117, "…", 3172, 3172, 3267, 3276, 3288, 3290], "ζ = 1/4*": [23, 23, 36, 36, 39, 53, 58, 58, 65, 76, 77, 77, 83, 83, 84, 89, 89, 91, 98, 98, 102, 104, 104, "…", 3172, 3172, 3269, 3276, 3286, 3288], "ζ = 1/2": [38, 38, 38, 38, 48, 48, 61, 61, 61, 61, 72, 72, 84, 84, 84, 84, 102, 102, 105, 105, 105, 105, 110, 110, 110, 110, 122, 122, 133, 133, 135, 135, 139, 139, 139, 139, 149, 149, 149, 149, 160, 160, 163, 163, 163, 163, "…", 3161, 3161, 3161, 3161, 3168, 3168, 3171, 3171, 3171, 3171, 3274, 3274, 3286, 3286]}}, "density_of_states": {"bin_width_cm-1": 200, "percent_of_modes": [26, 2, 10, 4, 10, 8, 11, 10, 0, 0, 3, 0, 0, 0, 0, 12, 2]}, "mean_frequency_cm-1": 1118, "mean_frequency_by_element_cm-1": {"Ag": 54, "C": 806, "N": 653, "H": 1752, "S": 225}, "debye_temperature_of_the_mean_frequency_K": 2144, "widest_gap_cm-1": 984, "branch_groups": [{"branches": 50, "range_cm-1": [0, 222], "kinetic_energy_percent": {"S": 29, "N": 26, "C": 25, "Ag": 12}}, {"branches": 4, "range_cm-1": [312, 328], "kinetic_energy_percent": {"H": 51, "C": 49}}, {"branches": 4, "range_cm-1": [411, 419], "kinetic_energy_percent": {"C": 54, "H": 37}}, {"branches": 12, "range_cm-1": [468, 477], "kinetic_energy_percent": {"C": 74, "N": 21}}, {"branches": 4, "range_cm-1": [560, 571], "kinetic_energy_percent": {"C": 56, "N": 23, "H": 21}}, {"branches": 2, "range_cm-1": [615, 621], "kinetic_energy_percent": {"N": 47, "C": 47}}, {"branches": 6, "range_cm-1": [772, 776], "kinetic_energy_percent": {"S": 44, "N": 37, "C": 19}}, {"branches": 4, "range_cm-1": [808, 814], "kinetic_energy_percent": {"C": 48, "N": 30, "H": 22}}, {"branches": 6, "range_cm-1": [829, 859], "kinetic_energy_percent": {"H": 70, "C": 26}}, {"branches": 4, "range_cm-1": [901, 905], "kinetic_energy_percent": {"H": 45, "C": 41, "N": 15}}, {"branches": 4, "range_cm-1": [980, 983], "kinetic_energy_percent": {"C": 48, "H": 29, "N": 22}}, {"branches": 2, "range_cm-1": [996, 1004], "kinetic_energy_percent": {"C": 54, "N": 36}}, {"branches": 2, "range_cm-1": [1041, 1050], "kinetic_energy_percent": {"H": 67, "C": 33}}, {"branches": 6, "range_cm-1": [1063, 1078], "kinetic_energy_percent": {"C": 53, "H": 31, "N": 15}}, {"branches": 4, "range_cm-1": [1172, 1179], "kinetic_energy_percent": {"H": 56, "C": 39}}, {"branches": 2, "range_cm-1": [1195, 1196], "kinetic_energy_percent": {"H": 96}}, {"branches": 4, "range_cm-1": [1213, 1238], "kinetic_energy_percent": {"H": 99}}, {"branches": 2, "range_cm-1": [1253, 1253], "kinetic_energy_percent": {"H": 91}}, {"branches": 4, "range_cm-1": [1261, 1281], "kinetic_energy_percent": {"H": 92}}, {"branches": 8, "range_cm-1": [1328, 1337], "kinetic_energy_percent": {"H": 73, "C": 17, "N": 11}}, {"branches": 4, "range_cm-1": [1382, 1388], "kinetic_energy_percent": {"H": 73, "N": 17, "C": 10}}, {"branches": 4, "range_cm-1": [1404, 1418], "kinetic_energy_percent": {"H": 65, "C": 30}}, {"branches": 4, "range_cm-1": [1430, 1440], "kinetic_energy_percent": {"H": 67, "C": 20, "N": 13}}, {"branches": 12, "range_cm-1": [1470, 1520], "kinetic_energy_percent": {"H": 93}}, {"branches": 6, "range_cm-1": [2093, 2113], "kinetic_energy_percent": {"C": 61, "N": 39}}, {"branches": 12, "range_cm-1": [3097, 3105], "kinetic_energy_percent": {"H": 95}}, {"branches": 12, "range_cm-1": [3159, 3172], "kinetic_energy_percent": {"H": 90}}, {"branches": 2, "range_cm-1": [3266, 3276], "kinetic_energy_percent": {"H": 93}}, {"branches": 2, "range_cm-1": [3284, 3290], "kinetic_energy_percent": {"H": 93}}], "zero_point_energy_meV_per_atom": 207.9, "vibrational_free_energy_meV_per_atom": {"50 K": 208, "100 K": 206, "200 K": 198, "298 K": 187, "600 K": 132, "1000 K": 22}, "vibrational_entropy_J_per_K_mol_atoms": {"50 K": 1.9, "100 K": 4.8, "200 K": 9.4, "298 K": 13.0, "600 K": 21.9, "1000 K": 30.8}, "isochoric_heat_capacity_J_per_K_mol_atoms": {"50 K": 3.1, "100 K": 5.4, "200 K": 7.9, "298 K": 10.1, "600 K": 15.5, "1000 K": 19.3}, "isochoric_specific_heat_at_298_K_J_per_g_K": 0.815, "mean_on_site_force_constant_N_per_m": {"Ag": 26, "C": 805, "N": 691, "H": 241, "S": 213}, "rms_displacement_along_one_axis_at_298_K_Å": {"Ag": 0.199, "C": 0.142, "N": 0.155, "H": 0.208, "S": 0.166}, "rms_displacement_along_one_axis_at_0_K_Å": {"Ag": 0.06, "C": 0.069, "N": 0.074, "H": 0.136, "S": 0.068}, "rms_displacement_by_axis_at_298_K_Å": {"Ag": {"c": 0.172, "perpendicular to c": 0.211}, "C": {"c": 0.127, "perpendicular to c": 0.149}, "N": {"c": 0.137, "perpendicular to c": 0.163}, "H": {"c": 0.189, "perpendicular to c": 0.217}, "S": {"c": 0.179, "perpendicular to c": 0.159}}}, "ground_state": {"method": "r²SCAN+rVV10", "program": "dft", "energy_above_hull_meV_per_atom": 196, "magnetic_order": "none"}, "notes_on_the_results": {"notes": ["The optical frequencies at Γ are without the shift of the longitudinal modes, which takes none above the highest.", "The zone's boundary is listed only where a wave doubles the cell. The softest mode there has 60% of its kinetic energy on Ag and 32% on S, and moves the atoms mostly along c. Ag moves furthest."]}, "run_times": {"this_property": ["r²SCAN+rVV10 single point, 156 runs: from 18 s (64 atoms, 48 k-points) to 1.9 min (128 atoms, 24 k-points) on 16 vCPUs, summing to 2.3 h.", "r²SCAN DFPT permittivity and Born charges with their ground state (64 atoms, 36 k-points, further k-points of its own for the field's response): 30 s on 16 vCPUs (AMD EPYC).", "phonopy, phonon spectrum and thermal properties from given force constants (64 atoms): 75 s on 4 vCPUs (Intel Xeon).", "phonopy, phonon density of states from given force constants (64 atoms): 25 s on 4 vCPUs (Intel Xeon).", "phonopy, phonon dispersion from given force constants (64 atoms): 4 s on 4 vCPUs (Intel Xeon).", "Together these used 37 vCPU-hours."]}}